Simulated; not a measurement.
{"material": "amorphous Ge₃₈Se₃₄S₂₈", "nominal_atomic_percent": {"Ge": 38.0, "S": 28.0, "Se": 34.0}, "how_its_cells_were_made": "A learned potential (a NEP) cooled 6 melts of about 100 atoms (starting temperature 1200 K) at 0.7 K/ps, under 0.3 GPa, and another, PET-MAD, annealed them. VASP, in r²SCAN+rVV10 without spin, then relaxed each glass's atoms and volume at 0 K. The melts were cooled under a load, which was chosen to bring six trial glasses near their measured densities. So fast a quench leaves more disorder than a real glass has, and the composition may really crystallise or unmix.", "cell": "Number 6 of 6. One cell's values scatter about the glass's.", "atoms_in_the_cell": {"Ge": 38, "S": 28, "Se": 34}, "structure": {"method": "A learned potential's quench, last relaxed in r²SCAN+rVV10 by our DFT code.", "cubic_cell_side_angstrom": 14.02, "positions_angstrom": {"Ge": [[4.78, 0.03, 11.78], [7.9, 11.45, 13.85], [3.71, 7.31, 6.47], [11.78, 12.25, 8.42], [8.08, 7.84, 0.61], [6.14, 3.89, 11.55], [9.28, 3.7, 8.19], [2.54, 0.63, 2.23], [5.08, 9.51, 8.75], [1.37, 13.78, 6.04], [0.91, 5.46, 13.26], [3.88, 5.99, 3.67], [5.41, 5.68, 0.39], [4.59, 0.7, 4.89], [1.14, 13.0, 13.85], [11.25, 1.87, 3.73], [13.41, 0.49, 9.22], [0.36, 9.52, 13.87], [8.47, 8.18, 3.57], [12.56, 5.24, 8.37], [13.77, 9.26, 4.0], [9.64, 9.99, 4.71], [1.29, 6.47, 8.95], [8.21, 1.88, 5.41], [4.17, 13.02, 8.45], [12.47, 7.15, 11.73], [0.74, 6.7, 2.55], [13.15, 1.52, 12.64], [9.93, 6.96, 6.48], [6.32, 1.87, 8.73], [6.8, 0.97, 2.33], [8.81, 9.73, 8.26], [11.48, 0.65, 5.93], [11.8, 9.24, 2.27], [5.81, 12.86, 1.68], [4.3, 7.13, 11.27], [9.78, 0.78, 0.19], [12.3, 3.67, 1.29]], "S": [[9.62, 1.27, 7.09], [7.92, 0.07, 4.14], [0.65, 4.57, 7.98], [10.75, 11.08, 3.14], [5.23, 2.24, 3.15], [2.33, 5.2, 2.27], [13.17, 7.3, 9.23], [2.56, 5.72, 10.61], [6.74, 8.57, 2.22], [1.76, 11.01, 13.04], [0.15, 7.07, 4.6], [13.16, 4.98, 11.88], [10.0, 7.53, 1.96], [11.55, 12.44, 6.18], [5.57, 7.65, 7.63], [3.8, 9.21, 10.56], [0.75, 13.08, 1.99], [2.92, 0.6, 7.59], [6.32, 13.67, 8.46], [11.25, 0.07, 9.57], [7.99, 2.02, 0.73], [1.92, 8.1, 7.56], [6.14, 6.16, 10.7], [0.67, 7.95, 12.33], [9.03, 7.47, 8.45], [13.19, 13.34, 12.8], [7.68, 5.78, 13.97], [5.73, 5.43, 2.62]], "Se": [[10.83, 2.18, 12.57], [10.82, 10.33, 9.38], [1.46, 8.96, 1.96], [4.4, 3.84, 13.43], [8.12, 10.88, 6.29], [2.22, 1.59, 4.59], [8.45, 9.32, 12.87], [3.84, 8.3, 4.31], [9.4, 3.36, 4.0], [7.87, 11.74, 2.16], [5.55, 11.9, 13.52], [11.34, 0.29, 1.91], [13.07, 6.15, 1.05], [4.28, 7.64, 13.65], [6.38, 2.91, 6.52], [0.08, 12.24, 8.97], [4.18, 11.01, 7.14], [11.19, 3.92, 9.7], [13.5, 1.52, 6.98], [0.37, 2.03, 10.65], [8.28, 2.3, 9.95], [3.32, 12.56, 10.56], [11.32, 8.8, 5.85], [7.09, 10.28, 9.77], [11.52, 5.24, 6.24], [3.66, 5.04, 5.84], [8.08, 6.42, 5.06], [12.14, 10.19, 0.1], [0.35, 2.68, 0.28], [2.92, 0.51, 13.38], [4.02, 12.61, 3.15], [13.11, 3.27, 3.62], [4.5, 2.72, 9.94], [9.4, 12.93, 12.77]]}}, "density": {"method": "The volume that VASP's r²SCAN+rVV10 gave after the learned potential's quench.", "known_error": "It was about 4% under the measured density in 32 chalcogenide glasses and films.", "g_per_cm3": 3.82}, "thermal_conductivity": {"method": "Calculated by the harmonic theory of Allen and Feldman, in r²SCAN+rVV10 without spin, by our plane-wave PAW DFT code. That relaxed the cell's atoms again at its volume, to 0.003 eV/Å, and found its force constants by perturbation theory, at 300 eV and Γ. They were interpolated to 4×4×4 wavevectors, with the long-ranged forces of the Born charges. A mode's diffusivity sums its couplings to the others by the heat flux, and we gave that sum's delta function a Gaussian's standard deviation of 0.5 meV, which is four spacings of the lower half of the modes. The modes have Bose–Einstein statistics, and the structure is frozen at every temperature. Anharmonicity, the long free paths of sound waves, any electrons' heat and a film's interfaces are left out.", "known_error": "It usually reads low, and it failed its check on changes. For about 35 chalcogenide glasses and films at room temperature, it gave a median of about 0.75 of the measured value, and 0.6 to 1.15 for eight in ten. Most bulk selenides read about 0.7, as did Ge₂Sb₂Te₅, the best-measured film, while one laboratory's films and two Te-rich glasses mostly read high. It followed the changes among bulk Ge–Ga–Se glasses, but among like tellurides it did worse than assuming none. Other temperatures are unchecked, and many such glasses soften or crystallise below 600 K.", "at_300_k_w_per_m_k": 0.19, "along_x_y_and_z_at_300_k_w_per_m_k": [0.195, 0.157, 0.219], "by_temperature_w_per_m_k": {"100 K": 0.163, "150 K": 0.177, "200 K": 0.184, "250 K": 0.188, "300 K": 0.19, "400 K": 0.193, "500 K": 0.194, "600 K": 0.194}}, "dielectric_response": {"method": "Perturbation theory in r²SCAN+rVV10 by our DFT code, on one shifted k-point, with the ions' part from the harmonic modes at Γ. One soft mode can dominate that part in a cell.", "known_error": "These weren't checked against measurements, and defect levels in a quenched cell's gap can inflate them. In 99 chalcogenide cells the electronic constant was a median 6% above that of a method in VASP, and the static one 9%.", "electronic_dielectric_constant": 6.56, "static_dielectric_constant": 10.5, "mean_born_charges_e": {"Ge": 2.4, "S": -1.59, "Se": -1.37}}, "run_times": ["r²SCAN+rVV10 relaxation, perturbation theory with a field and Allen–Feldman sums in our DFT code (100 atoms): 607 s on 16 vCPUs (AMD EPYC)."]}